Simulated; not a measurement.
{"formula": "Cs4Zr3Se14", "space_group": "C2/c", "property": "electric field gradients and quadrupole couplings", "method": {"name": "r²SCAN+rVV10", "program": "dft", "known_error": "In our tests on 74 crystals, 83 quadrupole couplings of various elements lay typically 10% from the measured ones, and within 25% four times in five, though small ones can be far off."}, "notes": ["The gradients are for atoms at rest. Vzz is the tensor's principal value of largest size. A coupling is the size of eQVzz/h, for the isotope's tabulated quadrupole moment Q (Stone, IAEA, INDC(NDS)-0833, 2021). A site's number counts its element's sites in the structure's order.", "The remaining notes are on the crystal's structure and ground state.", "The gap in r²SCAN+rVV10 is typically 20 to 30% too narrow, by our tests."], "values": {"sites": {"Cs1": {"Vzz_1e21_V_per_m2": 7.08, "asymmetry": 0.3, "Vzz_axis": "towards a neighbouring Se", "isotope": "133Cs", "quadrupole_coupling_size_MHz": 0.588, "highest_NQR_line_MHz": 0.125}, "Cs2": {"Vzz_1e21_V_per_m2": -2.91, "asymmetry": 0.77, "Vzz_axis": "towards a neighbouring Se", "isotope": "133Cs", "quadrupole_coupling_size_MHz": 0.241, "highest_NQR_line_MHz": 0.048}, "Zr1": {"Vzz_1e21_V_per_m2": -8.2, "asymmetry": 0.53, "isotope": "91Zr", "quadrupole_coupling_size_MHz": 34.9, "highest_NQR_line_MHz": 9.97}, "Zr2": {"Vzz_1e21_V_per_m2": -2.56, "asymmetry": 0.35, "isotope": "91Zr", "quadrupole_coupling_size_MHz": 10.9, "highest_NQR_line_MHz": 3.19}, "Se1": {"Vzz_1e21_V_per_m2": 40.6, "asymmetry": 0.47}, "Se2": {"Vzz_1e21_V_per_m2": 52.9, "asymmetry": 0.13}, "Se3": {"Vzz_1e21_V_per_m2": 48.0, "asymmetry": 0.15}, "Se4": {"Vzz_1e21_V_per_m2": 55.0, "asymmetry": 0.19}, "Se5": {"Vzz_1e21_V_per_m2": 44.2, "asymmetry": 0.36}, "Se6": {"Vzz_1e21_V_per_m2": 54.7, "asymmetry": 0.25}, "Se7": {"Vzz_1e21_V_per_m2": 7.63, "asymmetry": 0.43}}}, "structure": {"cell": {"a": 22.662, "b": 8.846, "c": 14.317, "beta": 110.75}, "sites": [["Cs", "8f", 0.0613, 0.2506, 0.1526], ["Cs", "8f", 0.2043, 0.3223, 0.61], ["Zr", "4e", 0, 0.744, 0.25], ["Zr", "8f", 0.1674, 0.2517, 0.9155], ["Se", "8f", 0.0414, 0.3353, 0.6007], ["Se", "8f", 0.0637, 0.9126, 0.4222], ["Se", "8f", 0.0807, 0.4821, 0.8704], ["Se", "8f", 0.1015, 0.1439, 0.7159], ["Se", "8f", 0.1464, 0.0537, 0.3951], ["Se", "8f", 0.1749, 0.483, 0.3352], ["Se", "8f", 0.2185, 0.2807, 0.1058]], "relaxed_in": "r²SCAN+rVV10", "starting_structure": "a measured one from the Crystallography Open Database"}, "ground_state": {"method": "r²SCAN+rVV10", "program": "dft", "energy_above_hull_meV_per_atom": 0, "magnetic_order": "none"}, "run_times": {"this_property": ["r²SCAN+rVV10 single point with electric field gradients (42 atoms, 36 k-points): 36 s on 16 vCPUs (AMD EPYC)."]}}